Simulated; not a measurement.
{"formula": "LiTl2PaS4", "space_group": "P2/m", "property": "effective masses", "method": {"name": "r²SCAN+rVV10 without spin–orbit coupling or phonons, as the bare bands' conductivity masses, averaged over each edge's carriers at 300 K", "program": "The DFT code and BoltzTraP2 26.3.1", "known_error": "We have no test on f bands, whose masses depend strongly on the functional."}, "notes": ["A carrier's mass is the harmonic mean over directions.", "The distance to the next band is the least at one k-point, among the states within 0.1 eV of the edge.", "In reality an actinide's 5f bands are much changed by spin–orbit coupling and by correlation, which are left out, so the figures for any edge that is made of them are only a rough guide.", "Coordinates of k are in the reciprocal axes of the conventional cell.", "The remaining notes are on the crystal's structure and ground state.", "Few compounds of Pa have been made, so a missing competing phase is likelier than usual.", "Without spin–orbit coupling, a narrow gap in r²SCAN+rVV10 of a compound of Sb, Te, Hg or Tl can be too wide as well as too narrow.", "With spin–orbit coupling a gap in r²SCAN+rVV10 is usually too narrow, so it needn't be nearer the real one than the gap without."], "structure": {"cell": {"a": 6.518, "b": 4.062, "c": 7.757, "beta": 106.9}, "sites": [["Li", "1a", 0, 0, 0], ["Tl", "1f", 0, 0.5, 0.5], ["Tl", "1g", 0.5, 0, 0.5], ["Pa", "1e", 0.5, 0.5, 0], ["S", "2m", 0.2691, 0, 0.8059], ["S", "2n", 0.2505, 0.5, 0.1986]], "relaxed_in": "r²SCAN+rVV10", "starting_structure": "a calculated one from the Alexandria database"}, "values": {"electron_mass_mₑ": 2.3, "electron_masses_by_direction_mₑ": {"at 8° from [101]": 1.3, "along b": 3.7, "at 18° from [10−1]": 3.9}, "electron_density_of_states_mass_mₑ": 3.2, "effective_density_of_conduction_states_at_300_K_per_cm3": 1.4e+20, "conduction_bottom_at": "near k = (0.49, 0.41, −0.51)", "distance_to_the_next_conduction_band_eV": 0.08, "hole_mass_mₑ": 0.78, "hole_masses_by_direction_mₑ": {"normal to the ab plane": 0.36, "along b": 1.6, "along a": 2.4}, "hole_density_of_states_mass_mₑ": 1.1, "effective_density_of_valence_states_at_300_K_per_cm3": 2.9e+19, "valence_top_at": "zone-boundary point k = (0, 0, 0.5)", "distance_to_the_next_valence_band_eV": 0.54}, "ground_state": {"method": "r²SCAN+rVV10", "program": "dft", "energy_above_hull_meV_per_atom": 0, "magnetic_order": "none"}, "run_times": {"this_property": ["r²SCAN+rVV10 single point with band energies, 5 runs (8 atoms, 50 k-points): from 4 s (bands at 84 k-points) to 9 s (bands at 320 k-points) on 16 vCPUs, summing to 37 s.", "r²SCAN+rVV10 single point with band energies (8 atoms, 50 k-points, bands at 1 k-point): 4 s on 4 vCPUs (AMD EPYC).", "BoltzTraP2, band interpolation and Boltzmann transport (8 atoms, 4 bands, 600 irreducible k-points): 10 s on 4 vCPUs (AMD EPYC).", "Together these used 11 vCPU-minutes."]}}